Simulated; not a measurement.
{"formula": "Fe5Rh2Pd2", "space_group": "C2/m", "property": "orbital make-up of the electronic states", "method": {"name": "r²SCAN, with Löwdin's projections of the states", "program": "our DFT code", "known_error": "In our tests on 61 crystals, our DFT code and VASP agreed within 0.05 eV on a centre and 1 point on a share nine times in ten, but another choice of orbitals often changes a share by 10 to 60% of itself, and typically moves a centre by 0.1 eV, or by 0.3 for an early metal's d and 0.7 for a metal's p."}, "notes": ["Our DFT code projects the states on free atoms' orbitals, made orthogonal by Löwdin's method, and our own script averages over energy, so counts and shares are approximate.", "A shell's centre is the mean energy of the middle 80% of its filled states, over all its element's atoms, and its marks are the means around their 10% and 90% points. Its count includes its share of the bonds, so a formally empty shell has one too.", "Energies are from the Fermi level, and states are counted down to −12 eV. A shell may have gaps between its marks, so its centre is a mean and needn't be a level. Weight in a distant band can pull a mark far out, and the centre too.", "Densities of states are of both spins, and are converged to about 5%, except beside narrow peaks and in dips. Those at the Fermi level are averaged over about 0.1 eV, so beside a steep edge they take in its tail.", "The rest of the states lies in shells that aren't named, such as most elements' outer s, or in no orbital, as between the atoms. Most metals' empty p shells aren't projected on, so their neighbours' counts and shares take in part of that weight.", "The remaining notes are on the crystal's structure and ground state.", "r²SCAN puts the magnetic metals Cr, Fe and Co too low in energy beside many of their compounds, so one that has been made can seem unstable, most of all where that element is among its competing phases.", "r²SCAN can give a metal moments that are too large, or that the real one lacks, and can choose the wrong order."], "caution": "The crystal's structure or ground state is in some doubt; see the notes after the results.", "structure": {"cell": {"a": 22.688, "b": 4.056, "c": 2.647, "beta": 98.5}, "sites": [["Fe", "2a", 0, 0, 0], ["Fe", "4i", 0.222, 0, 1.1242], ["Fe", "4i", 0.4482, 0, 0.6082], ["Rh", "4i", 0.3273, 0, 0.5781], ["Pd", "4i", 0.1069, 0, 0.8351]], "relaxed_in": "r²SCAN", "starting_structure": "a calculated one from the Alexandria database"}, "values": {"filled_shells": {"Fe 3d": {"electrons_per_atom": 6.6, "centre_eV": -3.01, "lower_mark_eV": -5.1, "upper_mark_eV": -0.9}, "Rh 4d": {"electrons_per_atom": 8.4, "centre_eV": -2.81, "lower_mark_eV": -5.2, "upper_mark_eV": -0.9}, "Pd 4d": {"electrons_per_atom": 9.3, "centre_eV": -3.49, "lower_mark_eV": -5.3, "upper_mark_eV": -1.4}}, "states_at_the_fermi_level_per_eV_per_atom": 0.71, "mean_states_per_eV_per_atom_in_ranges_from_the_fermi_level": {"−1.5 to 0 eV": 1.01, "−0.3 to 0 eV": 0.71, "0 to 0.3 eV": 0.68, "0 to 1.5 eV": 0.7}, "shares_at_the_fermi_level_percent": {"Fe 3d": 53, "Rh 4d": 19, "Pd 4d": 11, "the rest": 17}, "states_at_the_fermi_level_per_eV_per_atom_of_its_element": {"Fe 3d": 0.69, "Rh 4d": 0.61, "Pd 4d": 0.34}}, "ground_state": {"method": "r²SCAN", "program": "our DFT code", "energy_above_hull_meV_per_atom": 136, "magnetic_order": "ferromagnetic"}, "notes_on_the_results": {"notes": ["Within 1.5 eV of the Fermi level the density of states, per eV and atom and averaged over about 0.1 eV, is highest (1.37) at the lower end of that range. Within 1.5 eV of the Fermi level it is lowest (0.61) at +0.90 eV.", "The remaining notes are on the crystal's structure and ground state.", "The ground state leaves out spin–orbit coupling, which is strong on Rh, and can change or remove the moments, and with them the order and any gap."]}, "run_times": {"this_property": ["Our DFT code, r²SCAN single point with density of states (9 atoms, 1,053 k-points, 7,225-point k-mesh for the density of states, spin-polarised): 3.8 min on 16 vCPUs (AMD EPYC)."]}}